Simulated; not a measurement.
{"formula": "LiBiNiF6", "space_group": "P4_2nm", "property": "effective masses", "method": {"name": "r²SCAN+U without spin–orbit coupling or phonons, as the bare bands' conductivity masses, averaged over each edge's carriers at 300 K", "program": "The DFT code and BoltzTraP2 26.3.1"}, "notes": ["A carrier's mass is the harmonic mean over directions.", "The distance to the next band is the least at one k-point, among the states within 0.1 eV of the edge.", "The masses are averaged over magnetic domains.", "Spin–orbit coupling on its heavy atoms can change the masses markedly.", "The moments are held in their order, which a real crystal may have lost at 300 K. Another order, even of nearly the same energy, can halve or double a heavy mass.", "These masses can depend strongly on the U, and with the same U two codes differed by a quarter in one of our tests. Real carriers in such a crystal may hop as small polarons, which are left out.", "The remaining notes are on the crystal's structure and ground state.", "In our tests on five chlorides and bromides, the gap in r²SCAN with a U was up to 1.5 eV too narrow. We have tested no fluoride, whose gap may be several eV too narrow.", "With spin–orbit coupling a gap in r²SCAN+U is usually too narrow, so it needn't be nearer the real one than the gap without.", "r²SCAN+U can choose the wrong magnetic order, or give one to a crystal that really has none."], "caution": "Some of these results are doubtful; see the notes after them.", "values": {"electron_mass_mₑ": 10, "electron_masses_by_direction_mₑ": {"in the ab plane": 33, "along c": 4.4}, "electron_density_of_states_mass_mₑ": 13, "effective_density_of_conduction_states_at_300_K_per_cm3": 1.2e+21, "distance_to_the_next_conduction_band_of_its_spin_eV": 0.0, "hole_mass_mₑ": 8.8, "hole_masses_by_direction_mₑ": {"in the ab plane": 13, "along c": 5.4}, "hole_density_of_states_mass_mₑ": 11, "effective_density_of_valence_states_at_300_K_per_cm3": 9.7e+20, "distance_to_the_next_valence_band_of_its_spin_eV": 0.0}, "structure": {"cell": {"a": 4.931, "c": 9.722}, "sites": [["Li", "2a", 0, 0, 0], ["Bi", "2a", 0, 0, 0.3349], ["Ni", "2a", 0, 0, 0.6697], ["F", "4c", 0.1773, 0.1773, 0.8332], ["F", "4c", 0.2025, 0.2025, 0.5199], ["F", "4c", 0.2117, 0.2117, 0.1589]], "relaxed_in": "r²SCAN+U (U = 2.4 eV on Ni)", "starting_structure": "a calculated one from the Alexandria database"}, "ground_state": {"method": "r²SCAN+U", "program": "dft", "energy_above_hull_meV_per_atom": 69, "magnetic_order": "antiferromagnetic", "kind_of_order_is_decided_in_this_method": false}, "notes_on_the_results": {"notes": ["The magnetic cell is twice as large as the crystal's primitive cell. That folds the bands, so the next band can be the same one, brought from another wavevector.", "The remaining notes are on the crystal's structure and ground state.", "The magnetic order is undecided, since the lowest states are too close to rank with confidence.", "The ground state's band edges weren't searched for again with spin–orbit coupling, so its gap with that may be too wide."], "on_the_method": {"known_error": "We have no test on magnets or on bands as narrow as its electrons' and holes', whose masses depend strongly on the functional and the U, and whose real carriers often hop as small polarons."}}, "run_times": {"this_property": ["r²SCAN+U single point with band energies, 9 runs (36 atoms, 96 k-points, spin-polarised): from 23 s (bands at 2 k-points) to 8.3 min (bands at 262 k-points) on 16 vCPUs, summing to 39 min.", "BoltzTraP2, band interpolation and Boltzmann transport (36 atoms, 16 bands, 575 irreducible k-points): 18 s on 4 vCPUs (Intel Xeon).", "Together these used 10 vCPU-hours."]}}